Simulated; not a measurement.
{"formula": "Se2S", "space_group": "P2_1", "property": "refractive index and optical absorption", "method": {"name": "r²SCAN+rVV10 by independent particles, moved to HSE06's gap, without excitons, local fields, phonons or spin–orbit coupling", "program": "dft", "known_error": "In our tests on 54 crystals with direct gaps over 1.2 eV, it missed the refractive index measured below the gap by 3% on average, while Abbe numbers were about a quarter too high, and absorption near the edge was often only half the measured."}, "notes": ["Local fields would lower the index and the absorption most for light polarised perpendicular to its chains.", "The onsets share the error of HSE06's gap. In our tests on 150 semiconductors to which it gave 1 to 4 eV, HSE06 missed the measured gap by 0.3 eV on average, and was up to about 1 eV too narrow in ionic ones.", "Coordinates of k are in the reciprocal axes of the conventional cell.", "The remaining notes are on the crystal's structure and ground state.", "The gap in r²SCAN+rVV10 is typically 20 to 30% too narrow, by our tests."], "caution": "Some of these results are doubtful; see the notes after them.", "structure": {"cell": {"a": 4.089, "b": 8.247, "c": 4.764, "beta": 89.32}, "sites": [["Se", "2a", -0.0172, 0, 0.4269], ["Se", "2a", 0.3748, 0.6044, 0.2187], ["S", "2a", -0.0367, 0.197, 0.1092]], "relaxed_in": "r²SCAN+rVV10", "starting_structure": "a calculated one from the Alexandria database"}, "values": {"refractive_index_at_long_wavelengths": 2.76, "electronic_permittivity": 7.63, "refractive_index_at_589_nm": 3.15, "refractive_index_at_589_nm_by_polarisation": {"along b": 2.63, "nearly perpendicular to the bc plane": 3.08, "at 3° from c": 3.66}, "birefringence_at_long_wavelengths": 0.795, "birefringence_at_589_nm": 1.025, "abbe_number": null, "onset_of_direct_absorption_at_1_per_μm_eV": 2.26, "onset_above_band_gap_eV": 0.04, "onset_of_direct_absorption_at_10_per_μm_eV": 2.77, "direct_absorption_at_589_nm_per_μm": 0, "efficiency_of_an_ideal_solar_cell_0.5_μm_thick_by_direct_absorption_percent": 16.5}, "ground_state": {"method": "r²SCAN+rVV10", "program": "dft", "energy_above_hull_meV_per_atom": 41, "magnetic_order": "none"}, "notes_on_the_results": {"notes": ["Every transition is moved up by 0.59 eV, which makes the least direct gap 2.22 eV, as in HSE06. That is also its band gap.", "The transition across r²SCAN+rVV10's least direct gap, at a point near k = (0.5, 0, 0.37), is weak: its Kane energy 2|p|²/m is 0.71 eV, as a mean over polarisations. The first transition at that point whose mean Kane energy is 1 eV or more lies 1.26 eV higher.", "Some polarisation reaches 1 per μm at 2.22 eV, and at 2.50 eV all of them do, a spread of 0.28 eV. The first polarisation lies along a and the last along c, 90° apart.", "Up to 9 eV, the mean ε₂, smoothed, has peaks of 12 at 3.6 eV, 12 at 4.4 eV and 4.7 at 6.3 eV.", "The mean index rises by 0.4476 from 656 to 486 nm, for an Abbe number of 4.8, which doesn't count, since the crystal absorbs at or near those wavelengths.", "Sunlight (AM1.5G) offers 10.3 mA/cm² above the band gap of 2.22 eV, of which a film 500 nm thick on a mirror, with no reflection at its front, absorbs 9.3. With only the radiative loss of a perfect absorber with that gap, a film's efficiency would be 16.5%.", "Spin–orbit coupling, which is left out, narrows the least direct gap by 0.14 eV, and may move the onsets by as much. The absorption at 589 nm could then be much stronger.", "The remaining notes are on the crystal's structure and ground state.", "Another structure of this formula, one built by analogy with a form of TeSe₂, in space group C2, lies 6 meV per atom below the crystal."]}, "run_times": {"this_property": ["HSE06 single point with band energies (6 atoms, 64 k-points, bands at 3 k-points): 25 s on 16 vCPUs (AMD EPYC).", "r²SCAN+rVV10 single point with independent-particle optics, 2 runs (6 atoms, 108 k-points): 19 s (1 k-point for the optics, 12 empty bands) and 6.9 min (30 empty bands) on 4 vCPUs (AMD EPYC).", "Together these used 35 vCPU-minutes."]}}